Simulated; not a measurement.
{"formula": "Ga4Al2O9", "space_group": "P-3c1", "property": "refractive index and optical absorption", "method": {"name": "r²SCAN by independent particles, moved to HSE06's gap, without excitons, local fields, phonons or spin–orbit coupling", "program": "dft", "known_error": "In our tests on 54 crystals with direct gaps over 1.2 eV, it missed the refractive index measured below the gap by 3% on average, while Abbe numbers were about a quarter too high, and absorption near the edge was often only half the measured."}, "notes": ["The remaining notes are on the crystal's structure and ground state.", "The gap in r²SCAN is typically 20 to 30% too narrow, by our tests."], "structure": {"cell": {"a": 4.91, "c": 13.298}, "sites": [["Ga", "4d", "1/3", "2/3", 0.0228], ["Ga", "4d", "1/3", "2/3", 0.3121], ["Al", "4c", 0, 0, 0.1482], ["O", "6f", 0.2948, 0, 0.25], ["O", "12g", 0.0287, 0.3517, 0.9153]], "relaxed_in": "r²SCAN", "starting_structure": "a calculated one from the Alexandria database"}, "values": {"refractive_index_at_long_wavelengths": 1.85, "electronic_permittivity": 3.41, "refractive_index_at_589_nm": 1.87, "refractive_index_at_589_nm_by_polarisation": {"across c": 1.88, "along c": 1.85}, "birefringence_at_long_wavelengths": 0.024, "birefringence_at_589_nm": 0.025, "abbe_number": 61, "onset_of_direct_absorption_at_1_per_μm_eV": 5.73, "onset_above_band_gap_eV": 0.17, "onset_of_direct_absorption_at_10_per_μm_eV": 6.45, "direct_absorption_at_589_nm_per_μm": 0, "efficiency_of_an_ideal_solar_cell_0.5_μm_thick_by_direct_absorption_percent": 0.0}, "ground_state": {"method": "r²SCAN", "program": "dft", "energy_above_hull_meV_per_atom": 20, "magnetic_order": "none"}, "notes_on_the_results": {"notes": ["Every transition is moved up by 1.06 eV, which makes the least direct gap 5.70 eV, as in HSE06. The band gap in HSE06 is 5.56 eV, and without phonons nothing is absorbed between the two.", "The transition across r²SCAN's least direct gap, at Γ, is allowed: its Kane energy 2|p|²/m is 3.12 eV, as a mean over polarisations (4.7 across c and 0.00 along c). That is summed over the 2 transitions within about 0.03 eV of the lowest. Another strong transition lies only 0.08 eV higher, and isn't counted.", "The polarisations' onsets lie close together: their spread, from where one reaches 1 per μm to where all do, is 0.06 eV.", "Up to 13 eV, the mean ε₂, smoothed, has peaks of 3.1 at 10.2 eV and 4.8 at 11.6 eV.", "The onsets share the error of HSE06's gap. In our tests on crystals other than halides to which it gave 4 to 6 eV, HSE06 missed 14 measured band gaps by 0.4 eV on average, nearly always too narrow, and 28 edges of absorption by as much, either way."]}, "run_times": {"this_property": ["HSE06 single point with band energies (30 atoms, 36 k-points, bands at 1 k-point): 99 s on 16 vCPUs (Intel Xeon).", "r²SCAN single point with independent-particle optics, 2 runs (30 atoms, 72 k-points): 11 s (1 k-point for the optics, 48 empty bands) and 10 min (70 empty bands) on 4 vCPUs (AMD EPYC).", "Together these used 67 vCPU-minutes."]}}